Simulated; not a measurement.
{"formula": "Na4Sc3InS8", "space_group": "R-3m", "property": "band gap", "method": {"name": "HSE06, without phonons or spin–orbit coupling, but for the values that name the coupling", "program": "dft", "known_error": "In our tests on 150 semiconductors to which it gave 1 to 4 eV, HSE06 missed the measured gap by 0.3 eV on average, and was up to about 1 eV too narrow in ionic ones."}, "notes": ["Whether the gap is direct is left open, since the calculated cell is nearly 4 copies of a smaller one, whose bands it folds together."], "values": {"band_gap_eV": 2.27, "gap_type": null, "least_direct_gap_eV": null, "band_gap_with_spin_orbit_eV": 2.24}, "structure": {"cell": {"a": 7.556, "c": 19.769}, "sites": [["Na", "3a", 0, 0, 0], ["Na", "9e", 0.5, 0, 0], ["Sc", "9d", 0.5, 0, 0.5], ["In", "3b", 0, 0, 0.5], ["S", "6c", 0, 0, 0.2386], ["S", "18h", 0.1648, 0.8352, 0.0936]], "relaxed_in": "r²SCAN", "starting_structure": "a calculated one from the Alexandria database"}, "ground_state": {"method": "r²SCAN", "program": "dft", "energy_above_hull_meV_per_atom": 14, "band_gap_eV": 1.71, "magnetic_order": "none"}, "notes_on_the_results": {"notes": ["The gap with spin–orbit coupling is HSE06's, less the 0.03 eV that the coupling takes from the gap in r²SCAN on this structure."]}, "run_times": {"this_property": ["HSE06 single point with band energies (16 atoms, 3×3×3 k-mesh, bands at 3 k-points): 14 s on 16 vCPUs (AMD EPYC).", "r²SCAN+SOC single point with band energies (16 atoms, 3×3×3 k-mesh, with a search for the band edges over many further k-points): 9 s on 16 vCPUs (Intel Xeon).", "Together these used 6.1 vCPU-minutes.", "Of these, the runs added for a study of the band edges with spin–orbit coupling (methods run: r²SCAN+SOC) used 2.4 vCPU-minutes.", "A calculation may also rest on runs that weren't added for it."]}}